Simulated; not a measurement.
{"material": "amorphous SiO₂/largely crystalline HfO₂ with an oxide layer of Al", "family": "dipole layers between amorphous silica and largely crystalline hafnia", "design": {"dopant": "Al", "codopant": null, "share": 50}, "added_cations_1e14_per_cm2": {"Al": 7.26}, "method": "Learned potentials made this structure. NEP89 quenched the two films, and PET-MAD relaxed them, and then, with every mass set to 25 u, melted the middle of the stack at 5000 K, held it at 3200 K for 4.5 ps, cooled it to 1400 K in 9 ps and then to 100 K, and relaxed it. r²SCAN at 500 eV (PAW, Γ point, dipole correction) then relaxed it for up to 12 steps, towards 0.12 eV/Å. Atoms tagged 0 stayed where the potentials put them, and those tagged 2 moved as one body. The undoped stacks' and crystalline oxides' values were calculated beforehand in the DFT code, with the same PAW files. A threshold shift is the vacuum step of a blank, which is the same stack with a layer of HfO₂, less this stack's.", "check_against_measurements": "This method missed its check: for six elements, differences between mean shifts were 0.32 V off, where 0.25 was allowed and predicting no change gives 0.44. That supports a large change's direction, and not its size. The other quantities are unchecked. Measured with Al alone, in other stacks: +40 mV for each 10¹⁴/cm² (Suarez-Segovia et al., IEEE Electron Device Letters), and +0.12 V for 0.56 nm of its oxide (Zheng et al., IEEE Transactions on Electron Devices, 2022).", "limits": "There is no silicon channel, gate metal or fixed charge, and the layer was put at the interface by hand. The potentials have no explicit long-range electrostatics. PET-MAD's energies favour large dipoles more than r²SCAN's do, so it probably exaggerates differences between layers. The slab's free faces can set its gap. The melt's height is fixed by an assumed volume for each oxide, which the added thickness mostly repeats.", "note": "This is one small glass. Its step scatters from glass to glass by 0.6 to 1.2 V, depending on the layer, so only the mean of many is a prediction. A state's shares are as the DFT code divides it among the atoms, and another division would give other shares.", "zero_of_the_shifts": "The blank only adds HfO₂ to HfO₂, which should shift nothing, yet its vacuum step lies 0.26 ± 0.05 V from that of the stack with no layer, for an unknown cause. So the zero of these shifts is unsure by about that much, and those from the blank were mostly more negative than the measured ones.", "threshold_shift_of_all_cells_V": {"mean": 0.183, "standard_error": 0.08, "cells": 128, "mean_from_the_stack_with_no_layer": 0.448}, "r2SCAN": {"vacuum_step_hafnia_less_silica_eV": -2.605, "slab_gap_eV": 3.73, "highest_filled_state_shares": {"O": 0.95, "Si": 0.02, "Hf": 0.0, "Al": 0.02}, "lowest_empty_state_shares": {"O": 0.41, "Si": 0.0, "Hf": 0.59, "Al": 0.0}, "threshold_shift_V": 1.629, "largest_force_left_eV_per_angstrom": 0.1, "dopants": {"Al": {"effective_coordination_number": 4.05, "oxygen_bond_angstrom": 1.775, "share_of_its_oxygens_on_Si": 0.46, "share_of_its_oxygens_on_Hf": 0.5}}, "Si_O_Si_bridges": 41, "oxygens_on_one_Si": 14, "O_O_bonds": 0}, "structure_from_the_learned_potentials": {"cell_angstrom": [10.5, 10.5, 29.0], "elements": "O O O O O O Si O Si Si Si O O O O O Si Si Si O O O O O O Si Si Si O O O Si O O O O Si O O O O Si O O O O Si Si O O Si Si O O Si O O O O O Si Si Si Si O O O Si O O O Si O O Hf O O Hf O Hf O O O Hf O Hf O O O O Hf O Hf Hf Hf Hf O O O O O O Hf O O O Hf O Hf O O O O Hf O O Hf Hf O O O Hf O O Hf O Hf O O O Hf Hf O O O Hf Hf O O O O Hf O O O Al O O Al O O O O O O Al O O Al O Al Al Al Al", "tags": "10111001101101000101001001100010000101111001000010001111001111100101010121112212222122111221211121121122211112112222121221122112211122122111222111111111111111111111", "positions_angstrom": [[8.155, 2.625, 10.099], [5.072, 6.774, 6.698], [5.83, 6.119, 10.183], [0.125, 2.761, 11.143], [2.455, 8.585, 11.027], [7.881, 7.636, 6.36], [1.552, 8.604, 6.703], [4.969, 8.63, 10.387], [4.394, 5.351, 9.976], [4.148, 9.952, 6.535], [7.607, 9.939, 11.354], [3.383, 6.189, 10.884], [2.979, 3.093, 6.605], [2.549, 2.847, 12.229], [3.766, 5.393, 8.427], [9.77, 1.144, 8.792], [4.413, 2.364, 6.836], [4.378, 7.156, 16.45], [8.202, 1.289, 9.196], [4.442, 3.874, 10.638], [1.189, 4.68, 8.187], [5.832, 3.13, 6.528], [0.985, 0.689, 12.483], [2.469, 7.542, 7.567], [9.342, 5.638, 5.639], [2.094, 7.041, 11.22], [3.824, 9.433, 11.213], [9.357, 4.074, 6.086], [6.7, 7.83, 8.552], [0.802, 9.751, 7.566], [0.952, 6.611, 10.176], [0.252, 5.694, 9.048], [4.373, 0.968, 5.988], [9.897, 6.681, 8.047], [2.63, 5.498, 6.104], [8.582, 3.918, 12.275], [3.447, 0.871, 8.99], [6.598, 0.028, 12.464], [0.497, 9.923, 10.185], [7.518, 2.378, 14.63], [7.438, 8.316, 11.026], [7.42, 2.819, 6.808], [1.883, 1.278, 8.806], [5.086, 2.356, 12.775], [0.444, 3.66, 5.998], [4.423, 2.023, 8.425], [1.805, 4.212, 6.73], [0.62, 0.262, 8.806], [4.931, 8.588, 16.805], [3.784, 10.035, 8.128], [9.432, 7.019, 6.507], [6.34, 7.835, 6.974], [4.104, 9.435, 12.775], [9.672, 4.83, 9.918], [6.242, 7.702, 10.084], [9.475, 6.201, 13.578], [8.34, 2.939, 5.4], [7.462, 1.465, 7.741], [7.202, 5.413, 14.431], [3.676, 0.413, 10.53], [4.082, 3.457, 12.206], [9.243, 3.573, 10.837], [1.182, 3.48, 15.157], [3.541, 6.37, 7.153], [8.438, 3.956, 7.484], [7.404, 0.086, 9.873], [2.795, 9.296, 5.83], [1.055, 2.302, 12.373], [5.598, 9.187, 6.41], [9.061, 10.425, 11.838], [0.24, 7.899, 5.964], [0.122, 9.994, 11.768], [7.689, 3.103, 21.582], [1.377, 0.879, 19.099], [2.174, 6.887, 19.331], [3.283, 3.266, 17.823], [7.688, 10.104, 21.582], [3.85, 1.349, 22.079], [0.535, 7.72, 15.354], [1.185, 6.598, 23.174], [7.733, 1.351, 23.539], [10.217, 6.6, 21.78], [10.216, 3.1, 21.782], [7.094, 3.372, 19.648], [2.48, 4.849, 23.55], [1.185, 3.098, 23.175], [1.453, 8.754, 18.886], [9.573, 9.546, 17.58], [6.362, 1.513, 19.985], [7.732, 4.851, 23.537], [6.44, 3.098, 23.169], [3.4, 6.556, 17.708], [9.102, 4.85, 22.066], [9.624, 4.512, 17.97], [2.206, 2.828, 19.49], [7.262, 10.444, 19.409], [0.039, 1.349, 23.595], [8.374, 2.778, 18.259], [5.641, 10.498, 14.834], [5.293, 1.348, 23.6], [6.734, 0.471, 17.403], [2.017, 4.814, 14.971], [1.186, 10.098, 23.175], [0.038, 4.85, 23.596], [2.439, 6.602, 21.593], [8.332, 6.366, 17.808], [7.033, 2.452, 16.643], [8.696, 4.849, 19.905], [3.061, 10.171, 19.172], [10.215, 10.098, 21.783], [5.138, 2.268, 15.717], [3.617, 8.318, 19.932], [4.963, 10.099, 21.787], [6.439, 6.598, 23.168], [2.48, 1.352, 23.551], [5.292, 8.348, 23.6], [4.564, 4.844, 18.27], [9.103, 1.349, 22.067], [3.673, 1.371, 20.008], [2.438, 3.103, 21.591], [7.69, 6.603, 21.582], [7.477, 6.898, 19.558], [3.24, 4.906, 19.837], [2.48, 8.351, 23.548], [3.852, 8.348, 22.077], [9.042, 0.866, 19.903], [8.727, 4.108, 14.195], [5.292, 4.849, 23.6], [7.732, 8.35, 23.536], [10.31, 3.902, 15.983], [10.35, 9.975, 19.305], [9.882, 7.707, 16.869], [0.038, 8.348, 23.597], [4.964, 3.099, 21.787], [6.082, 5.295, 19.559], [6.44, 10.098, 23.169], [9.103, 8.349, 22.066], [7.962, 4.314, 16.433], [3.808, 0.43, 17.34], [6.495, 8.564, 19.345], [4.964, 6.598, 21.785], [3.85, 4.848, 22.078], [2.438, 10.105, 21.592], [0.566, 3.635, 18.934], [3.763, 6.954, 15.024], [5.32, 10.246, 16.547], [8.25, 7.398, 15.659], [5.83, 3.319, 18.006], [0.362, 7.305, 13.661], [5.595, 6.03, 16.788], [1.831, 6.612, 12.832], [4.124, 4.77, 13.119], [0.38, 3.029, 13.741], [2.063, 2.237, 15.668], [6.589, 7.964, 13.57], [7.299, 5.948, 16.212], [9.099, 8.372, 19.97], [0.454, 6.347, 18.18], [3.555, 2.059, 16.522], [0.184, 8.615, 12.559], [7.89, 6.972, 13.919], [5.937, 1.624, 14.042], [3.043, 5.774, 13.962], [5.682, 9.374, 13.453]]}, "structure_after_r2SCAN": {"cell_angstrom": [10.5, 10.5, 29.0], "elements": "O O O O O O Si O Si Si Si O O O O O Si Si Si O O O O O O Si Si Si O O O Si O O O O Si O O O O Si O O O O Si Si O O Si Si O O Si O O O O O Si Si Si Si O O O Si O O O Si O O Hf O O Hf O Hf O O O Hf O Hf O O O O Hf O Hf Hf Hf Hf O O O O O O Hf O O O Hf O Hf O O O O Hf O O Hf Hf O O O Hf O O Hf O Hf O O O Hf Hf O O O Hf Hf O O O O Hf O O O Al O O Al O O O O O O Al O O Al O Al Al Al Al", "tags": "10111001101101000101001001100010000101111001000010001111001111100101010121112212222122111221211121121122211112112222121221122112211122122111222111111111111111111111", "positions_angstrom": [[8.149, 2.625, 10.089], [5.072, 6.774, 6.698], [5.857, 6.112, 10.183], [0.155, 2.737, 11.062], [2.474, 8.558, 10.976], [7.881, 7.636, 6.36], [1.552, 8.604, 6.703], [5.004, 8.633, 10.376], [4.428, 5.338, 9.954], [4.148, 9.952, 6.535], [7.649, 9.917, 11.345], [3.42, 6.158, 10.887], [2.979, 3.093, 6.605], [2.598, 2.822, 12.132], [3.766, 5.393, 8.427], [9.77, 1.144, 8.792], [4.413, 2.364, 6.836], [4.407, 7.04, 16.39], [8.202, 1.289, 9.196], [4.495, 3.854, 10.588], [1.189, 4.68, 8.187], [5.832, 3.13, 6.528], [1.018, 0.687, 12.458], [2.469, 7.542, 7.567], [9.342, 5.638, 5.639], [2.128, 7.014, 11.198], [3.832, 9.413, 11.176], [9.357, 4.074, 6.086], [6.7, 7.83, 8.552], [0.802, 9.751, 7.566], [0.967, 6.588, 10.183], [0.252, 5.694, 9.048], [4.373, 0.968, 5.988], [9.897, 6.681, 8.047], [2.63, 5.498, 6.104], [8.621, 3.903, 12.226], [3.447, 0.871, 8.99], [6.629, -0.01, 12.488], [0.495, 9.912, 10.183], [7.6, 2.229, 14.479], [7.474, 8.31, 11.009], [7.42, 2.819, 6.808], [1.883, 1.278, 8.806], [5.141, 2.272, 12.668], [0.444, 3.66, 5.998], [4.423, 2.023, 8.425], [1.805, 4.212, 6.73], [0.62, 0.262, 8.806], [4.87, 8.491, 16.821], [3.784, 10.035, 8.128], [9.432, 7.019, 6.507], [6.34, 7.835, 6.974], [4.126, 9.377, 12.738], [9.666, 4.834, 9.902], [6.265, 7.689, 10.078], [9.56, 6.17, 13.545], [8.34, 2.939, 5.4], [7.462, 1.465, 7.741], [7.273, 5.329, 14.345], [3.68, 0.401, 10.528], [4.147, 3.396, 12.139], [9.269, 3.558, 10.79], [1.243, 3.437, 15.056], [3.541, 6.37, 7.153], [8.438, 3.956, 7.484], [7.408, 0.097, 9.899], [2.795, 9.296, 5.83], [1.101, 2.292, 12.281], [5.598, 9.187, 6.41], [9.081, 10.398, 11.874], [0.24, 7.899, 5.964], [0.151, 9.984, 11.766], [7.651, 2.907, 21.453], [1.401, 0.706, 18.941], [2.172, 6.698, 19.197], [3.336, 3.114, 17.691], [7.651, 9.908, 21.454], [3.813, 1.153, 21.95], [0.551, 7.695, 15.361], [1.147, 6.402, 23.045], [7.695, 1.155, 23.41], [10.179, 6.404, 21.652], [10.178, 2.904, 21.654], [7.128, 3.144, 19.485], [2.442, 4.653, 23.422], [1.148, 2.902, 23.046], [1.438, 8.574, 18.704], [9.438, 9.446, 17.609], [6.401, 1.286, 19.802], [7.694, 4.655, 23.408], [6.402, 2.902, 23.04], [3.41, 6.384, 17.592], [9.065, 4.653, 21.938], [9.65, 4.338, 17.856], [2.247, 2.656, 19.338], [7.341, 10.238, 19.205], [0.001, 1.153, 23.466], [8.415, 2.581, 18.1], [5.685, 10.353, 14.755], [5.255, 1.152, 23.471], [6.746, 0.315, 17.263], [2.081, 4.775, 14.924], [1.148, 9.902, 23.046], [0.001, 4.654, 23.468], [2.401, 6.406, 21.464], [8.375, 6.189, 17.706], [7.048, 2.28, 16.466], [8.706, 4.647, 19.786], [3.075, 9.99, 18.961], [10.177, 9.902, 21.655], [5.192, 2.139, 15.572], [3.581, 8.146, 19.8], [4.926, 9.903, 21.658], [6.402, 6.402, 23.039], [2.442, 1.156, 23.423], [5.254, 8.152, 23.471], [4.613, 4.69, 18.159], [9.065, 1.153, 21.938], [3.669, 1.151, 19.873], [2.4, 2.907, 21.463], [7.652, 6.406, 21.453], [7.479, 6.705, 19.434], [3.266, 4.719, 19.719], [2.442, 8.155, 23.42], [3.814, 8.152, 21.949], [9.071, 0.724, 19.822], [8.792, 4.005, 14.132], [5.255, 4.652, 23.471], [7.694, 8.154, 23.408], [10.371, 3.816, 15.896], [10.395, 9.83, 19.259], [9.877, 7.62, 16.851], [0.0, 8.151, 23.468], [4.926, 2.902, 21.658], [6.1, 5.101, 19.466], [6.402, 9.901, 23.04], [9.065, 8.152, 21.938], [7.993, 4.163, 16.314], [3.811, 0.331, 17.174], [6.527, 8.379, 19.182], [4.926, 6.402, 21.657], [3.813, 4.652, 21.95], [2.4, 9.909, 21.464], [0.603, 3.452, 18.808], [3.846, 6.899, 14.933], [5.32, 10.116, 16.438], [8.267, 7.314, 15.616], [5.881, 3.18, 17.856], [0.421, 7.291, 13.654], [5.641, 5.934, 16.712], [1.882, 6.594, 12.815], [4.187, 4.687, 13.088], [0.432, 3.042, 13.637], [2.112, 2.167, 15.506], [6.643, 7.855, 13.488], [7.344, 5.813, 16.116], [9.103, 8.164, 19.864], [0.46, 6.18, 18.094], [3.606, 1.95, 16.347], [0.246, 8.62, 12.578], [7.961, 6.889, 13.864], [6.084, 1.398, 13.781], [3.101, 5.716, 13.888], [5.693, 9.224, 13.401]]}, "run_times": ["melt and quench of 2 cells with the learned potential PET-MAD, 64 runs (164 atoms): 2,243 to 5,578 s each on 4 vCPUs (AMD EPYC, Intel Xeon).", "r²SCAN relaxation, 128 runs (164 atoms): 92 to 671 s each on 16 vCPUs (AMD EPYC, Intel Xeon).", "HSE06 single point, 4 runs (164 atoms): 344 to 856 s each on 16 vCPUs (AMD EPYC, Intel Xeon)."]}